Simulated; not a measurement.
{"formula": "WTe2", "space_group": "P6_3/mmc", "property": "doping limits", "method": {"name": "r²SCAN+rVV10 supercells of the charged native defects, at one k-point, corrected for their size, and set against HSE06's band edges", "program": "VASP 6.6.1, with our DFT code for the band edges and the permittivity, and pydefect 0.10.1 for the correction", "known_error": "Where two crystals' limits differed by 0.75 eV or more, the one with the lower value had reached the higher measured carrier density in 26 of 26 p-type pairs, mostly against three oxides, and 36 of 47 n-type ones, and in wide gaps the limits can be too hopeful by 0.7 eV or more."}, "notes": ["The limits are from vacancies of W and Te; interstitial W and Te; the antisites Te on W and W on Te. Net charges are in brackets, with any spin. With its electrons paired, each is taken at its usual charges, or, if it has none, at growing charges of both signs, up to one that is too great for it, and beyond 4 only as far as its ions' full charges lead. Unpaired electrons are tried where one of those states has a level for them. A listed state needn't be the defect's stable one anywhere in the gap, and at a high charge may include carriers that the host traps beside it. The supercell has 54 atoms, and its images lie 10.6 Å apart. There, at one mean-value k-point, away from Γ, VASP relaxed 51 defect structures with PBEsol, and then, with r²SCAN+rVV10, each defect's best at each charge that it held. A relaxation stops, often at its first step in the second functional, once it is predicted to gain under 4 meV more in the first or 8 meV in the second, and that gain is counted. One that runs out of steps may have up to 50 meV left. The size correction (after Kumagai and Oba) uses a static permittivity of 8.3 to 18.5 by axis.", "A limit is the Fermi level at which the first of these native defects costs nothing, and says nothing of whether a dopant dissolves or is shallow.", "The remaining notes are on the crystal's structure and ground state.", "A real form can lie above another if it is made at high pressure or temperature. DFT can also misrank two forms, as r²SCAN puts rutile above anatase, and hcp Co above bcc.", "Without spin–orbit coupling, a narrow gap in r²SCAN+rVV10 of a compound of Sb, Te, Hg or Tl can be too wide as well as too narrow.", "With spin–orbit coupling a gap in r²SCAN+rVV10 is usually too narrow, so it needn't be nearer the real one than the gap without."], "caution": "The crystal's structure or ground state is in some doubt; see the notes after the results.", "values": {"host_band_gap_eV": 1.24, "p_type_limit_above_valence_band_eV": -1.32, "n_type_limit_below_conduction_band_eV": -0.59, "growth_for_these_limits": "the best for each doping"}, "structure": {"cell": {"a": 3.539, "c": 14.212}, "sites": [["W", "2c", "1/3", "2/3", 0.25], ["Te", "4f", "1/3", "2/3", 0.6234]], "relaxed_in": "r²SCAN+rVV10", "starting_structure": "a calculated one from the Materials Project"}, "ground_state": {"method": "r²SCAN+rVV10", "program": "our DFT code", "energy_above_hull_meV_per_atom": 30, "magnetic_order": "none"}, "notes_on_the_results": {"notes": ["Aligned by the mean electrostatic potential, HSE06's valence-band top lies 0.16 eV below r²SCAN+rVV10's, and its conduction-band bottom 0.11 eV above r²SCAN+rVV10's, whose gap is 0.97 eV with the supercell's settings. These values leave out spin–orbit coupling, which narrows the ground state's gap by 0.19 eV. The chemical potentials are bounded by the crystal's competing phases, calculated in our DFT code with r²SCAN+rVV10 at 0 K. Any lower form of its own formula is ignored.", "p-type limit: −1.32 eV, counted from the valence-band top into the gap, and so inside the band. Only with the Fermi level there would interstitial W (4+) and Te on W (3+, spin 1/2) cost nothing. This is in the growth that favours p-type doping most, with chemical potentials, counted from the elements at 0 K, of −0.03 eV for W and −0.11 eV for Te.", "In that growth, with the Fermi level at the valence-band top, the formation energies, in the order in which the donors would pin it, are 5.29 eV for interstitial W (4+), 3.97 eV for Te on W (3+, spin 1/2), 2.67 eV for interstitial W (2+), 4.30 eV for interstitial W (3+, spin 3/2), 3.62 eV for Te on W (2+, spin 1), 4.11 eV for W on Te (2+), 3.09 eV for interstitial W (+, spin 1/2), 3.43 eV for Te on W (+, spin 1/2) and 4.23 eV for W on Te (+, spin 1/2). Where a defect costs more at a greater charge, by these energies it never takes that charge with the Fermi level in the gap. Interstitial W (4+) has 6 Te at 2.72 Å.", "n-type limit: −0.59 eV, counted from the conduction-band bottom into the gap, and so inside the band. Only with the Fermi level there would the W vacancy (4−) cost nothing. This is in the growth that favours n-type doping most, with chemical potentials, counted from the elements at 0 K, of 0.00 eV for W and −0.13 eV for Te, in equilibrium with elemental W.", "In that growth, with the Fermi level at the conduction-band bottom, the formation energies, in the order in which the acceptors would pin it, are 2.36 eV for the W vacancy (4−), 2.16 eV for the W vacancy (3−, spin 3/2), 2.79 eV for Te on W (2−), 2.88 eV for the Te vacancy (2−), 4.29 eV for interstitial Te (2−), 4.71 eV for W on Te (2−), 2.62 eV for the Te vacancy (−, spin 1/2), 3.14 eV for Te on W (−, spin 1/2), 4.28 eV for W on Te (−, spin 1/2) and 4.46 eV for interstitial Te (−, spin 1/2). Where a defect costs more at a greater charge, by these energies it never takes that charge with the Fermi level in the gap. Around the W vacancy (4−), its 6 nearest Te (at first 2.72 Å away) move by up to 0.2 Å outwards and 0.3 Å inwards.", "The Te vacancy (2+), the Te vacancy (+), interstitial W (5+), Te on W (4+), W on Te (4+) and W on Te (3+) are left out, since each doesn't hold that charge here, and takes electrons from the valence band or from distant atoms. The W vacancy (5−), Te on W (4−), Te on W (3−), W on Te (4−) and W on Te (3−) are left out, since each doesn't hold that charge here, and gives electrons to the conduction band or to distant atoms. Whether a defect holds a charge was tested only in PBEsol or r²SCAN, so a state that is left out might be held with the Fermi level between r²SCAN's band edge and HSE06's. Both limits lie beyond r²SCAN's own band edges, so such a state could pin the Fermi level sooner. A hole or an electron in a wide orbital that is made of a band's own states is taken to move with that band's edge from r²SCAN to HSE06. The formation energies above include that change, which is 0.16 eV for Te on W (2+, spin 1), 0.48 eV for Te on W (3+, spin 1/2), 0.32 eV for W on Te (2+) and 0.22 eV for W on Te (2−). Far inside a band, a charge state that wasn't calculated can form first. So may one that the defect doesn't hold at the band's edge. Such a limit can therefore be too hopeful, by up to about 1 eV.", "The remaining notes are on the crystal's structure and ground state.", "The crystal lies 30 meV per atom above another structure of this formula, one from the Materials Project in space group Pmn2_1."]}, "run_times": {"this_property": ["Our DFT code, r²SCAN single point, 2 runs (6 atoms): 4 s (98 k-points) and 4 s (363 k-points) on 4 vCPUs (AMD EPYC 9R45).", "Our DFT code, r²SCAN single point with band energies, 4 runs (6 atoms): from 4 s (98 k-points, bands at 24 k-points) to 9 s (128 k-points, bands at 4 k-points) on 4 vCPUs, summing to 25 s.", "Our DFT code, HSE06 single point with band energies (6 atoms, 128 k-points, bands at 2 k-points): 77 s on 16 vCPUs (Intel Xeon).", "Our DFT code, r²SCAN DFPT Γ-point phonons, permittivity and Born charges with their ground state (6 atoms, 243 k-points, further k-points of its own for the field's response): 71 s on 4 vCPUs (AMD EPYC 9R45).", "pydefect, finite-size charge corrections, 75 runs: 2 to 3 s each on 4 vCPUs (Intel Xeon), summing to 2.5 min.", "Its runs, timed or not, include those on the perfect crystal, and any on an element, but not those behind its hull of competing phases."]}}